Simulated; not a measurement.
{"formula": "RaMn(PO4)F2", "space_group": "P2_1/c", "property": "orbital make-up of the electronic states", "method": {"name": "r²SCAN+U (U = 1.7 eV on Mn), with Löwdin's projections of the states", "program": "our DFT code", "known_error": "In our tests on eleven compounds of Cr to Ni, VASP's U, which acts on other orbitals than our DFT code's, gave the d states 1 to 9 points more of the valence edge, in one made the lowest empty state another band's, and moved the d states' centre up by up to 0.4 eV and the anion's p down by up to 0.6 in the five where those were compared, while another choice of orbitals often changes a share by 10 to 60% of itself."}, "notes": ["Our DFT code projects the states on free atoms' orbitals, made orthogonal by Löwdin's method, and our own script averages over energy, so counts and shares are approximate.", "A shell's centre is the mean energy of the middle 80% of its filled states, over all its element's atoms, and its marks are the means around their 10% and 90% points. Its count includes its share of the bonds, so a formally empty shell has one too.", "What a shell has below the lowest energy that is counted, as in the 2s bands of N, O and F, is left out, so its count can be short.", "Energies are from the valence-band top, and states are counted down to −12 eV. A shell may have gaps between its marks, so its centre is a mean and needn't be a level. Weight in a distant band can pull a mark far out, and the centre too.", "The U lowers the filled states of the shell that it acts on and raises the empty ones, so these figures depend on its size.", "The shares of the highest filled and the lowest empty state are means over any states that are degenerate with them. Those within 0.3 eV can differ, since a flatter band nearby can outweigh that state.", "The rest of the states lies in shells that aren't named, such as most elements' outer s, or in no orbital, as between the atoms. Most metals' empty p shells aren't projected on, so their neighbours' counts and shares take in part of that weight.", "The empty d shell of Ra is projected on for the shares, and not for the counts.", "The d shell of Ra is wide enough to take in part of the neighbours' states, so its weight in the filled states can be too high.", "The values leave out spin–orbit coupling.", "The remaining notes are on the crystal's structure and ground state.", "Nearly all the compounds of Ra from which the hull is built are copies of like elements' compounds, so a missing competing phase is likelier than usual.", "In our tests on oxides, the gap in r²SCAN with a U missed measured ones by 0.5 eV on average, and was about as often too wide as too narrow.", "r²SCAN+U can choose the wrong magnetic order, or give one to a crystal that really has none."], "caution": "The crystal's structure or ground state is in some doubt; see the notes after the results.", "structure": {"cell": {"a": 5.2, "b": 13.103, "c": 8.062, "beta": 116.41}, "sites": [["Ra", "4e", 0.1451, 0.2021, 0.6873], ["Mn", "2a", 0, 0, 0], ["Mn", "2d", 0.5, 0, 0.5], ["P", "4e", 0.3704, 0.6064, 0.3028], ["O", "4e", 0.2108, 0.5916, 0.4237], ["O", "4e", 0.2838, 0.7099, 0.2089], ["O", "4e", 0.3011, 0.1082, 0.0628], ["O", "4e", 0.3049, 0.5194, 0.1597], ["F", "4e", 0.1791, 0.5629, 0.7633], ["F", "4e", 0.338, 0.1298, 0.4433]], "relaxed_in": "r²SCAN+U (U = 1.7 eV on Mn)", "starting_structure": "a guess, made by putting other elements into another crystal's structure, with its cell estimated from like compounds, by learned potentials and a fit to DFT's volumes"}, "values": {"filled_shells": {"Mn 3d": {"electrons_per_atom": 4.8, "centre_eV": -3.54, "lower_mark_eV": -5.9, "upper_mark_eV": -0.7}, "P 3p": {"electrons_per_atom": 1.0, "centre_eV": -5.42, "lower_mark_eV": -6.8, "upper_mark_eV": -2.8}, "O 2p": {"electrons_per_atom": 5.1, "centre_eV": -3.18, "lower_mark_eV": -6.8, "upper_mark_eV": -1.0}, "F 2p": {"electrons_per_atom": 5.7, "centre_eV": -3.84, "lower_mark_eV": -5.5, "upper_mark_eV": -2.3}}, "shares_within_0.3_eV_of_the_valence_band_top_percent": {"Mn 3d": 49, "F 2p": 26, "O 2p": 20, "Ra 6d": 1, "the rest": 4}, "shares_within_0.3_eV_of_the_conduction_band_bottom_percent": {"Mn 3d": 59, "O 2p": 24, "F 2p": 8, "P 3p": 1, "Ra 6d": 1, "the rest": 7}, "shares_of_the_highest_filled_state_percent": {"Mn 3d": 45, "O 2p": 26, "F 2p": 25, "the rest": 4}, "shares_of_the_lowest_empty_state_percent": {"Mn 3d": 60, "O 2p": 23, "F 2p": 8, "P 3p": 1, "Ra 6d": 1, "the rest": 7}}, "ground_state": {"method": "r²SCAN+U", "program": "our DFT code", "energy_above_hull_meV_per_atom": 0, "magnetic_order": "antiferromagnetic"}, "notes_on_the_results": {"notes": ["The remaining notes are on the crystal's structure and ground state.", "The electrons with a U may settle in several states, and this is the lowest that a search found in this cell."]}, "run_times": {"this_property": ["Our DFT code, r²SCAN+U single point with density of states, 2 runs (72 atoms, 36 k-points, 240-point k-mesh for the density of states, spin-polarised): 23 to 66 min each on 16 vCPUs.", "Of these, the runs added for the analysis of the shells (methods run: r²SCAN+U) used 6.2 vCPU-hours.", "Of these, the runs added for the analysis of the band edges (methods run: r²SCAN+U) used 18 vCPU-hours.", "A calculation may also rest on runs that weren't added for it."]}}